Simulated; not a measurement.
{"formula": "C9H9FN2O", "space_group": "P-1", "property": "spin–orbit splittings at the band edges", "method": {"name": "r²SCAN with spin–orbit coupling", "program": "dft", "known_error": "In our tests on 11 semiconductors with no atom heavier than tellurium, r²SCAN's split-off energies were typically 5% under the measured ones (in Carrier and Wei, arXiv:cond-mat/0403409), while its gaps are usually too narrow, and its spin splittings have had only one test against measurement (Sakano et al., arXiv:1205.3005)."}, "notes": ["The bands, and so the gap, were made self-consistent with spin–orbit coupling, with no atom moved.", "The crystal has an inversion, which with time reversal keeps every level twofold, so no band's spins are split.", "Coordinates of k are in the reciprocal axes of the conventional cell.", "The remaining notes are on the crystal's structure and ground state.", "In a crystal of molecules, the gap in r²SCAN+rVV10 was typically 35 to 45% narrower than by G₀W₀ in our tests."], "values": {"r²SCAN_gap_without_the_coupling_eV": 3.07, "r²SCAN_gap_with_the_coupling_eV": 3.06, "valence_top_at": "near k = (−0.13, 0.46, 0.17)", "conduction_bottom_at": "zone-boundary point k = (0.5, 0.5, 0.5)", "valence_spin_splitting_meV": 0, "valence_spin_splitting_coefficient_α_eV_Å": 0, "conduction_spin_splitting_meV": 0, "conduction_spin_splitting_coefficient_α_eV_Å": 0}, "structure": {"cell": {"a": 6.737, "b": 6.904, "c": 9.608, "alpha": 67.77, "beta": 80.73, "gamma": 74.22}, "sites": [["C", "2i", 0.0098, 0.2578, 0.3725], ["C", "2i", 0.0272, 0.1244, 0.2929], ["C", "2i", 0.1397, 0.0755, 0.8052], ["C", "2i", 0.151, 0.9314, 0.7223], ["C", "2i", 0.1746, 0.6594, 0.5609], ["C", "2i", 0.2444, 0.5543, 0.0766], ["C", "2i", 0.3308, 0.0756, 0.8659], ["C", "2i", 0.3394, 0.8496, 0.6562], ["C", "2i", 0.3503, 0.7166, 0.5757], ["H", "2i", 0.07, 0.35, 0.9359], ["H", "2i", 0.1756, 0.0632, 0.2439], ["H", "2i", 0.1766, 0.5593, 0.4967], ["H", "2i", 0.2967, 0.0745, 0.981], ["H", "2i", 0.3696, 0.5859, 0.1193], ["H", "2i", 0.3888, 0.22, 0.8005], ["H", "2i", 0.4527, 0.9338, 0.8686], ["H", "2i", 0.4787, 0.8932, 0.6639], ["H", "2i", 0.4974, 0.6593, 0.5228], ["O", "2i", 0.2742, 0.4228, 0.0133], ["N", "2i", 0.0407, 0.8076, 0.176], ["N", "2i", 0.0556, 0.6731, 0.0995], ["F", "2i", 0.1834, 0.3096, 0.3879]], "relaxed_in": "r²SCAN+rVV10", "starting_structure": "a measured one from the Crystallography Open Database"}, "ground_state": {"method": "r²SCAN+rVV10", "program": "dft", "energy_above_hull_meV_per_atom": 281, "magnetic_order": "none"}, "notes_on_the_results": {"notes": ["Without the coupling, neither edge is a threefold level that lies clear of the other bands, so no split-off energy is given.", "The remaining notes are on the crystal's structure and ground state.", "Its volume ends 8% smaller than in the measured structure from which it began. The calculation leaves out thermal and zero-point expansion."]}, "run_times": {"this_property": ["r²SCAN single point, 2 runs (44 atoms): 7 s (24 k-points) and 16 s (120 k-points) on 16 vCPUs (AMD EPYC).", "r²SCAN single point with band energies, 3 runs (44 atoms, 24 k-points): from 7 s (bands at 15 k-points) to 13 s (bands at 106 k-points) on 16 vCPUs (AMD EPYC), summing to 30 s.", "r²SCAN+SOC single point with band energies (44 atoms, 24 k-points, with a search for the band edges over many further k-points): 20 s on 16 vCPUs (AMD EPYC).", "Together these used 19 vCPU-minutes."]}}